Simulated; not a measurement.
{"formula": "Sc3Au2In3", "space_group": "P-62m", "property": "orbital make-up of the electronic states", "method": {"name": "r²SCAN, with Löwdin's projections of the states", "program": "our DFT code", "known_error": "In our tests on 61 crystals, our DFT code and VASP agreed within 0.05 eV on a centre and 1 point on a share nine times in ten, but another choice of orbitals often changes a share by 10 to 60% of itself, and typically moves a centre by 0.1 eV, or by 0.3 for an early metal's d and 0.7 for a metal's p."}, "notes": ["Our DFT code projects the states on free atoms' orbitals, made orthogonal by Löwdin's method, and our own script averages over energy, so counts and shares are approximate.", "A shell's centre is the mean energy of the middle 80% of its filled states, over all its element's atoms, and its marks are the means around their 10% and 90% points. Its count includes its share of the bonds, so a formally empty shell has one too.", "Energies are from the Fermi level, and states are counted down to −12 eV, or −17 for Sc 3d, In 5s and In 5p. A shell may have gaps between its marks, so its centre is a mean and needn't be a level. Weight in a distant band can pull a mark far out, and the centre too.", "Densities of states are of both spins, and are converged to about 5%, except beside narrow peaks and in dips. Those at the Fermi level are averaged over about 0.1 eV, so beside a steep edge they take in its tail.", "The rest of the states lies in shells that aren't named, such as most elements' outer s, or in no orbital, as between the atoms. Most metals' empty p shells aren't projected on, so their neighbours' counts and shares take in part of that weight.", "The d shell of Sc is wide enough to take in part of the neighbours' states, so its weight in the filled states and at the Fermi level can be too high.", "These states are calculated without spin–orbit coupling, which would split Au 5d and In 5p."], "values": {"filled_shells": {"Sc 3d": {"electrons_per_atom": 1.9, "centre_eV": -2.19, "lower_mark_eV": -6.0, "upper_mark_eV": -0.3}, "Au 5d": {"electrons_per_atom": 9.5, "centre_eV": -5.51, "lower_mark_eV": -6.2, "upper_mark_eV": -4.5}, "In 5s": {"electrons_per_atom": 1.2, "centre_eV": -5.88, "lower_mark_eV": -8.4, "upper_mark_eV": -2.3}, "In 5p": {"electrons_per_atom": 2.4, "centre_eV": -2.87, "lower_mark_eV": -6.8, "upper_mark_eV": -0.6}}, "states_at_the_fermi_level_per_eV_per_atom": 0.49, "mean_states_per_eV_per_atom_in_ranges_from_the_fermi_level": {"−1.5 to 0 eV": 0.52, "−0.3 to 0 eV": 0.47, "0 to 0.3 eV": 0.51, "0 to 1.5 eV": 0.66}, "shares_at_the_fermi_level_percent": {"Sc 3d": 57, "In 5p": 23, "Au 5d": 4, "In 5s": 3, "the rest": 13}, "states_at_the_fermi_level_per_eV_per_atom_of_its_element": {"Sc 3d": 0.75, "Au 5d": 0.074, "In 5s": 0.044, "In 5p": 0.3}}, "structure": {"cell": {"a": 7.557, "c": 3.411}, "sites": [["Sc", "3f", 0.4125, 0, 0], ["Au", "2d", "1/3", "2/3", 0.5], ["In", "3g", 0.7666, 0, 0.5]], "relaxed_in": "r²SCAN", "starting_structure": "a calculated one from the Open Quantum Materials Database"}, "ground_state": {"method": "r²SCAN", "program": "our DFT code", "energy_above_hull_meV_per_atom": 0, "magnetic_order": "none"}, "notes_on_the_results": {"notes": ["Within 1.5 eV of the Fermi level the density of states, per eV and atom and averaged over about 0.1 eV, is highest (1.11) at the upper end of that range. Within 1.5 eV of the Fermi level it is lowest (0.44) at −1.10 eV."]}, "run_times": {"this_property": ["Our DFT code, r²SCAN single point with density of states (8 atoms, 360 k-points, 1,900-point k-mesh for the density of states): 70 s on 4 vCPUs (AMD EPYC)."]}}